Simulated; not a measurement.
{"formula": "Li5La5Si4N12", "space_group": "P-4b2", "property": "point defect", "of": {"defect": "La vacancy", "site": ["La", "2d", 0, 0.5, 0.5]}, "method": {"name": "HSE06 supercell at one k-point, with the atoms held where r²SCAN left them after a search in PBEsol, and corrected for its size", "program": "VASP 6.6.1, with our DFT code for the band gap and the permittivities, and pydefect 0.10.1 for the correction"}, "notes": ["The remaining notes are on the crystal's structure and ground state.", "The gap in r²SCAN is typically 20 to 30% too narrow, by our tests."], "caution": "Some of these results are doubtful; see the notes after them.", "values": {"stable_charges": null, "transition_levels": null}, "structure": {"cell": {"a": 11.043, "c": 5.586}, "sites": [["Li", "2c", 0, 0.5, 0], ["Li", "8i", 0.1153, 0.293, 0.1443], ["La", "2d", 0, 0.5, 0.5], ["La", "8i", 0.1178, 0.8773, 0.2672], ["Si", "8i", 0.1105, 0.7323, 0.7628], ["N", "4g", 0.2128, 0.7128, 0], ["N", "4h", 0.1722, 0.6722, 0.5], ["N", "8i", 0.0301, 0.3325, 0.8051], ["N", "8i", 0.1062, 0.8909, 0.734]], "relaxed_in": "r²SCAN", "starting_structure": "a calculated one from the Materials Project"}, "ground_state": {"method": "r²SCAN", "program": "our DFT code", "energy_above_hull_meV_per_atom": 0, "magnetic_order": "none"}, "notes_on_the_results": {"notes": ["Charges from +3 to −3 were calculated, in a supercell of 104 atoms whose images lie 11.2 Å apart. There, at one mean-value k-point, away from Γ, VASP relaxed 41 defect structures with PBEsol, and then, with r²SCAN, the best at each charge that the defect held. A relaxation stops, often at its first step in the second functional, once it is predicted to gain under 4 meV more in the first or 8 meV in the second, and that gain is counted. One that runs out of steps may have up to 50 meV left. The size correction (after Kumagai and Oba) uses a static permittivity of 17.3 to 18.5 by axis. Of two sites it is on the one that is lowest at a charge of −3, by 0.09 eV in PBEsol. Its other charges were started only there, and on another site its levels may differ.", "VASP then ran HSE06 on eight of the defect's structures and on the perfect cell, with the atoms held. Those are the states that were stable in r²SCAN or might become so, and the hybrid hasn't tested any other charge. The valence-band top is the perfect cell's highest level, moved by r²SCAN's step from its k-point to the true top, and the gap of 3.5 eV is HSE06's by our DFT code.", "Its levels in HSE06 aren't settled, since not every run finished soundly.", "Counting from the valence-band top, the study from r²SCAN's energies, in the same gap, has (+3/0) at 0.23 eV; (0/−2) at 1.02 eV; (−2/−3) at 1.26 eV. Not all of that study's levels are settled.", "These further numbers aren't settled. By HSE06's own states, at +3, +2, 0, −1, −2 and −3, (+3/0) lies 0.41 eV above the valence-band top, (0/−2) lies 0.85 eV above the valence-band top and (−2/−3) lies 1.17 eV above the valence-band top."], "on_the_method": {"known_error": "This sort of defect wasn't checked systematically, but donors' levels deeper than 0.1 eV were 0.3 eV from measured ones on average, and anion vacancies' 0.5 eV."}}, "run_times": {"this_property": ["Our DFT code, r²SCAN single point (52 atoms, 12 k-points): 20 s on 4 vCPUs (Intel Xeon).", "Our DFT code, HSE06 single point with band energies (52 atoms, 12 k-points, bands at 2 k-points): 3.7 min on 32 vCPUs (Intel Xeon).", "Our DFT code, r²SCAN single point with band energies (52 atoms, 32 k-points, bands at 4 k-points): 20 s on 16 vCPUs (Intel Xeon).", "Our DFT code, r²SCAN DFPT Γ-point phonons, permittivity and Born charges with their ground state (52 atoms, 24 k-points, further k-points of its own for the field's response): 1.8 min on 16 vCPUs (AMD EPYC).", "pydefect, finite-size charge corrections, 58 runs: 1 to 5 s each on 4 vCPUs, summing to 2.5 min.", "Its runs, timed or not, include those on the perfect crystal, and the semilocal search for the defect's structures."]}}